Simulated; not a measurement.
{"formula": "Rb2CoVS4", "space_group": "Fddd", "property": "altermagnetism and spin splitting", "method": {"name": "r²SCAN+rVV10", "program": "dft", "known_error": "Its classing of a given order agreed with a second analysis for all 137 antiferromagnets in our tests, so it is as sure as the calculated order and structure."}, "notes": ["These values belong to the calculated collinear order, which may well not be the real one, and another order would have others.", "The remaining notes are on the crystal's structure and ground state.", "r²SCAN's large moments can open a gap in a chalcogenide or pnictide of Fe, Co or Ni that is really a metal, as FeSe is, though a real gap may also be over twice as wide.", "r²SCAN+rVV10 can choose the wrong magnetic order, or give one to a crystal that really has none."], "caution": "The crystal's structure or ground state is in some doubt; see the notes after the results.", "structure": {"origin_choice": 2, "cell": {"a": 5.403, "b": 13.149, "c": 23.336}, "sites": [["Rb", "16g", 0.125, 0.125, 0.4476], ["Co", "8a", 0.125, 0.125, 0.125], ["V", "8b", 0.125, 0.125, 0.625], ["S", "32h", 0.1165, 0.2804, 0.9276]], "relaxed_in": "r²SCAN+rVV10", "starting_structure": "a calculated one from the Alexandria database"}, "values": {"is_altermagnet": false, "largest_spin_moment_within_a_sphere_μB": 1.9}, "ground_state": {"method": "r²SCAN+rVV10", "program": "dft", "energy_above_hull_meV_per_atom": 0, "magnetic_order": "antiferromagnetic", "kind_of_order_is_decided_in_this_method": false}, "notes_on_the_results": {"notes": ["In the calculated order, spins are parallel out to 5.40 Å, and opposed in half of the Co–Co pairs at 6.83 Å and in all at 7.11 Å. The real crystal's pattern can be another.", "It isn't an altermagnet, since a translation takes one spin's atoms to the other's, which makes the two spins' bands the same at every k-point. None of the orders that were searched is one.", "The remaining notes are on the crystal's structure and ground state.", "The magnetic order is undecided, since the lowest states are too close to rank with confidence.", "The gap depends on the order: in r²SCAN+rVV10 and on the same k-points, another state, with a net moment of 2.0 μB per formula unit, has a gap that is 0.09 eV narrower.", "In its magnetic order, a distortion strains the crystal by up to 0.7% and shifts atoms by up to 0.04 Å, which is averaged out in the structure that is given."]}}